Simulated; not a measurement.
{"formula": "Ba3CuSb2O9", "space_group": "Cc", "property": "magnetic ground state among collinear orders", "method": {"name": "r²SCAN+U (U = 3 eV on Cu)", "program": "dft", "known_error": "It can choose the wrong order, or give one to a crystal that really has none, and on three antiferromagnets of divalent Cu in our tests, r²SCAN with a U made the strongest coupling 1.3 to 1.9 times the measured one. Its competing phases and elements may have used any of our builds. Put on one zero, their energies agreed within 0.13 meV per atom in nine of ten, but about one magnetic run in fifty ended in another state."}, "notes": ["The moments are spins alone, and a site's is that within a sphere whose radius is about 0.4 of its atom's shortest bond.", "A label such as O5 counts that element's sites, in the structure's order.", "The values with spin–orbit coupling rest on a further run, with no atom moved and the spins started along c. All the others leave it out.", "In our tests on ten oxides and oxychlorides of divalent Cu, the gap in r²SCAN with a U missed measured ones by 0.4 eV on average, and was from 1.0 too narrow to 0.4 too wide.", "With a U, an order of the d orbitals can distort a crystal far more than it really does."], "caution": "Some of these results are doubtful; see the notes after them.", "structure": {"cell": {"a": 5.822, "b": 10.03, "c": 14.442, "beta": 91.73}, "sites": [["Ba", "4a", 0, 0.0036, 0], ["Ba", "4a", 0.0058, 0.3295, 0.8657], ["Ba", "4a", 0.0111, 0.3407, 0.1706], ["Cu", "4a", 0.006, 0.3374, 0.4057], ["Sb", "4a", 0.0001, 0.3251, 0.5944], ["Sb", "4a", 0.0145, 0.0079, 0.257], ["O", "4a", 0.0053, 0.1723, 0.3289], ["O", "4a", 0.0297, 0.1591, 0.6742], ["O", "4a", 0.2139, 0.2508, 0.5037], ["O", "4a", 0.2432, 0.2558, 0.0266], ["O", "4a", 0.248, 0.0728, 0.8393], ["O", "4a", 0.272, 0.4296, 0.3267], ["O", "4a", 0.2756, 0.412, 0.6633], ["O", "4a", 0.2766, 0.0868, 0.1819], ["O", "4a", 0.489, 0.0214, 0.009]], "relaxed_in": "r²SCAN+U (U = 3 eV on Cu)", "starting_structure": "a calculated one from the Materials Project"}, "values": {"magnetic_order": "antiferromagnetic", "kind_of_order_is_decided_in_this_method": true, "net_moment_μB_per_formula_unit": 0.0, "site_moments_μB": {"Cu": [0.69, -0.69], "O5": [0.03, -0.03], "O3": [0.09, -0.09], "O9": [0.09, -0.09]}, "with_spin_orbit": {"sizes_of_spin_moments_μB": {"Cu": 0.69}}, "without_it_on_the_same_k_points": {"sizes_of_spin_moments_μB": {"Cu": 0.69}}, "list_of_orders": [{"order": "the ground state's order (spins opposed in all of the Cu–Cu pairs at 5.80 Å, none at 5.82 Å and all at 7.90 Å)", "energy_meV_per_magnetic_atom": -5.0}, {"order": "spins opposed in all of the Cu–Cu pairs at 5.80 Å, none at 5.82 Å and half at 7.90 Å", "energy_meV_per_magnetic_atom": -5.0}, {"order": "spins opposed in all of the Cu–Cu pairs at 5.80 Å, none at 5.82 Å and none at 7.90 Å", "energy_meV_per_magnetic_atom": -5.0}, {"order": "spins opposed in half of the Cu–Cu pairs at 5.80 Å, all at 5.82 Å and half at 7.90 Å", "energy_meV_per_magnetic_atom": -4.9}, {"order": "parallel spins", "energy_meV_per_magnetic_atom": 0}]}, "ground_state": {"method": "r²SCAN+U", "program": "dft", "energy_above_hull_meV_per_atom": 0}, "notes_on_the_results": {"notes": ["By their coarse meshes of k-points, the list's energies can be several meV off.", "The crystal's relaxation began in space group P6_3mc with 30 atoms in the primitive cell, and didn't keep that symmetry.", "Spins are opposed in all of the Cu–Cu pairs at 5.80 Å and in none at 5.82 Å. The spins form alternating (100) layers, 2.9 Å apart. In the usual hexagonal axes of the undistorted crystal, they are (110) layers.", "This is the lowest state found from 11 collinear starts. The list's distances and energies, per Cu, are from rougher runs with fewer k-points, on the structure relaxed from parallel spins. With the full k-points, and relaxed only where that promised a gain, this state lies 5.0 meV per Cu below parallel spins. Relaxing this order promised next to no gain, so its structure is the one to which the parallel start relaxed. The list leaves out further states, from −1.6 up.", "The electrons with a U may settle in several states, and this is the lowest that a search found in this cell. The orbitals with a U have less symmetry than the starting structure, and the atoms were free to follow. A run that starts from free atoms' orbitals, with high parallel spins, ends instead in a metal. That lies 12 meV per atom above the lowest state that a search of the orbitals finds, with both on a starting guess that a learned potential had relaxed and DFT hadn't."]}}